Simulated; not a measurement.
{"formula": "AlZr3N2", "space_group": "P6_3/mmc", "property": "vacancy", "of": {"defect": "Zr vacancy", "site": ["Zr", "2a", 0, 0, 0], "charge": 0}, "method": {"name": "r²SCAN supercell, relaxed in a fixed cell", "program": "dft", "known_error": "In 25 pure metals the vacancy's energy was 0.3 eV from the measured one on average and up to 1.1 eV off; no alloy or metallic compound was checked, and of magnetic compounds only two oxides, whose O vacancies were 0.3 and 0.9 eV too high."}, "notes": ["It is in a supercell of 108 atoms that repeats every 9.7 Å.", "In the compound the chemical potential of Zr is at most its element's, and wherever it is lower, the vacancy costs less by as much.", "An element's sites are numbered in the order in which the structure lists them."], "structure": {"cell": {"a": 3.227, "c": 19.819}, "sites": [["Al", "2b", 0, 0, 0.25], ["Zr", "2a", 0, 0, 0], ["Zr", "4f", "1/3", "2/3", 0.1336], ["N", "4f", "1/3", "2/3", 0.566]], "relaxed_in": "r²SCAN", "starting_structure": "a calculated one from the Open Quantum Materials Database"}, "values": {"formation_energy_with_its_atom_put_in_its_element_eV": 3.7, "the_same_with_no_atom_moved_eV": 5.05, "element_as": "ω-Zr (space group P6/mmm, lower in r²SCAN than its usual form)", "change_of_net_moment_muB": 0.0}, "ground_state": {"method": "r²SCAN", "program": "dft", "energy_above_hull_meV_per_atom": 46, "magnetic_order": "none"}, "notes_on_the_results": {"notes": ["Of the sites that DFT relaxed, the cheapest is Zr1.", "Relaxing moves the nearest atoms: 6 N by 0.13 Å outwards.", "A learned potential (PET-OMat) gave DFT its first guesses, and found no other low minimum by pushing the atoms around this vacancy. Also relaxed: Zr2, 0.03 eV higher (its largest move is Al's 0.15 Å)."]}, "run_times": {"this_property": ["The learned potential PET-OMat, relaxations of a supercell with a vacancy (107 atoms, 2 defect positions): 44 s on 16 vCPUs (AMD EPYC).", "r²SCAN relaxation in a fixed cell, 3 runs (18 k-points): from 42 s (107 atoms, 5 steps) to 1.8 min (107 atoms, 7 steps) on 16 vCPUs (AMD EPYC), summing to 3.2 min.", "r²SCAN single point, 8 runs (107 atoms): from 31 s (18 k-points) to 2.2 min (108 k-points) on 16 vCPUs (AMD EPYC), summing to 10 min.", "r²SCAN single point, 2 runs (12 atoms): 5 s (162 k-points) and 39 s (972 k-points) on 4 vCPUs.", "Together these used 3.9 vCPU-hours.", "Its runs, timed or not, include those on the perfect crystal, but not any shared ones behind its element's energy."]}}